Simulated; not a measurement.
{"formula": "MnHP2O7", "space_group": "P2_1/c", "property": "electric field gradients and quadrupole couplings", "method": {"name": "r²SCAN+U (U = 1.7 eV on Mn)", "program": "dft", "known_error": "In our tests on 74 crystals, none a known magnet or with a U, 83 quadrupole couplings lay typically 10% from the measured ones, but small ones can be far off, and in four salts with nearly degenerate d orbitals Fe's Mössbauer splittings were mostly 1.6 to 3 times too large."}, "notes": ["The gradients are for atoms at rest. Vzz is the tensor's principal value of largest size. A coupling is the size of eQVzz/h, for the isotope's tabulated quadrupole moment Q (Stone, IAEA, INDC(NDS)-0833, 2021). A site's number counts its element's sites in the structure's order.", "The gradients are those of the magnetic state, whose order, uneven filling of the orbitals or slight distortion can give a site a gradient or an asymmetry that the structure's symmetry forbids. Where it makes a site's atoms differ, the largest is given. An NQR line leaves out the hyperfine field of that order, which would split it.", "Our tests had no ²H. Where water or a CH₃, NH₃ or NH₄ group turns, a measured coupling is an average, and can be far smaller.", "The remaining notes are on the crystal's structure and ground state.", "In our tests on oxides, the gap in r²SCAN with a U missed measured ones by 0.5 eV on average, and was about as often too wide as too narrow.", "r²SCAN+U can choose the wrong magnetic order, or give one to a crystal that really has none."], "caution": "The crystal's structure or ground state is in some doubt; see the notes after the results.", "values": {"sites": {"Mn": {"Vzz_1e21_V_per_m2": -2.95, "asymmetry": 0.11, "Vzz_axis": "at 84° to its shortest bond (to O)", "isotope": "55Mn", "quadrupole_coupling_size_MHz": 23.5, "highest_NQR_line_MHz": 7.04}, "H": {"Vzz_1e21_V_per_m2": 2.42, "asymmetry": 0.08, "isotope": "2H", "quadrupole_coupling_size_MHz": 0.167, "highest_NQR_line_MHz": 0.129}, "P1": {"Vzz_1e21_V_per_m2": 5.42, "asymmetry": 0.12}, "P2": {"Vzz_1e21_V_per_m2": 3.74, "asymmetry": 0.15}, "O1": {"Vzz_1e21_V_per_m2": 10.5, "asymmetry": 0.35, "isotope": "17O", "quadrupole_coupling_size_MHz": 6.5, "highest_NQR_line_MHz": 1.91}, "O2": {"Vzz_1e21_V_per_m2": 10.8, "asymmetry": 0.14, "isotope": "17O", "quadrupole_coupling_size_MHz": 6.7, "highest_NQR_line_MHz": 2.0}, "O3": {"Vzz_1e21_V_per_m2": 10.4, "asymmetry": 0.21, "isotope": "17O", "quadrupole_coupling_size_MHz": 6.46, "highest_NQR_line_MHz": 1.92}, "O4": {"Vzz_1e21_V_per_m2": 13.4, "asymmetry": 0.47, "isotope": "17O", "quadrupole_coupling_size_MHz": 8.3, "highest_NQR_line_MHz": 2.4}, "O5": {"Vzz_1e21_V_per_m2": 9.85, "asymmetry": 0.78, "isotope": "17O", "quadrupole_coupling_size_MHz": 6.1, "highest_NQR_line_MHz": 1.67}, "O6": {"Vzz_1e21_V_per_m2": 12.1, "asymmetry": 0.66, "isotope": "17O", "quadrupole_coupling_size_MHz": 7.5, "highest_NQR_line_MHz": 2.1}, "O7": {"Vzz_1e21_V_per_m2": 8.59, "asymmetry": 0.63, "isotope": "17O", "quadrupole_coupling_size_MHz": 5.32, "highest_NQR_line_MHz": 1.49}}}, "structure": {"cell": {"a": 4.943, "b": 12.65, "c": 8.598, "beta": 113.48}, "sites": [["Mn", "4e", 0.133, 0.1265, 0.0059], ["H", "4e", 0.4835, 0.1708, 0.609], ["P", "4e", 0.1777, 0.6762, 0.2415], ["P", "4e", 0.4024, 0.0377, 0.7516], ["O", "4e", 0.0762, 0.1499, 0.2084], ["O", "4e", 0.0915, 0.7486, 0.5929], ["O", "4e", 0.1904, 0.0999, 0.8035], ["O", "4e", 0.254, 0.5694, 0.1652], ["O", "4e", 0.3065, 0.5123, 0.5974], ["O", "4e", 0.4534, 0.0916, 0.6063], ["O", "4e", 0.4586, 0.709, 0.388]], "relaxed_in": "r²SCAN+U (U = 1.7 eV on Mn)", "starting_structure": "a measured one from the Crystallography Open Database"}, "ground_state": {"method": "r²SCAN+U", "program": "dft", "energy_above_hull_meV_per_atom": 0, "magnetic_order": "antiferromagnetic"}, "notes_on_the_results": {"notes": ["Among the atoms of Mn, Vzz lies along 2 different directions.", "By Löwdin's projections, Mn's d orbitals hold 4.93 electrons, and dxy + dx²−y² − (dxz + dyz)/2 − dz² is −0.44, with z along the axis of Vzz. These counts move charge from anions to cations, so they compare only between sites with like neighbours, and to about 0.03 electron. A positive imbalance makes Vzz more positive, but uneven p orbitals, which aren't counted, often outweigh it.", "The remaining notes are on the crystal's structure and ground state.", "The electrons with a U may settle in several states, and this is the lowest that a search found in this cell."]}, "run_times": {"this_property": ["r²SCAN+U single point with electric field gradients (88 atoms, 48 k-points, spin-polarised): 4.5 min on 16 vCPUs (AMD EPYC).", "r²SCAN+U single point (88 atoms, 48 k-points, spin-polarised): 5.3 min on 16 vCPUs (AMD EPYC).", "Together these used 2.6 vCPU-hours."]}}